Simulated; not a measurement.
{"film": "amorphous In–Zn oxide (In:Zn = 1:3)", "defect": "one H in an oxygen vacancy", "method": "Plane-wave PAW DFT in VASP 6.6.1, with the potentials In_d, Ga_d_GW, Zn, O and H, at 450 eV, in a periodic amorphous cell of about 72 metal atoms, made self-consistent at the one k-point (¼, ¼, ¼). Each run begins with a rough one in PBEsol, which in a charged cell gives a BRMIX warning, as it starts from neutral atoms. Every run is a single point at a structure that r²SCAN relaxed in our DFT code, in a cell that a learned potential had quenched. A defect's structure is a minimum from a search about one site. It needn't be the lowest there, nor its charge the stable one. The cell has one defect for about 100 O, and a uniform background cancels any charge. Its O are matched to the perfect film's by the least movement, which also names any vacant site, and a distance from the defect is from the nearest of that site and its H. r²SCAN and LAK are meta-GGAs, and HSE06 is a screened hybrid. A hyperfine coupling, as ESR or ENDOR sees it, is between the cell's one unpaired electron and a nucleus, with the atoms at rest, scalar relativity and no spin–orbit coupling. It has an isotropic (Fermi contact) part and a dipolar one, and its principal values include both. The core's polarisation is included for O, and left out for the metals. The nuclear g-factors are 5.586 for ¹H, −0.758 for ¹⁷O, 1.231 for ¹¹⁵In, 1.344 for ⁶⁹Ga and 0.350 for ⁶⁷Zn, from PySCF's table. An atom's spin is that within its own sphere, so the atoms' spins add up to less than one, and H's small sphere holds only about 37% of a neutral H atom's. The spread is the share of the atoms over which the spin lies, by the participation ratio of their spins' sizes. The pattern's standard deviation is that in field of all the ESR lines together, resolved splittings included, from the couplings of all the cell's In, Ga and H, taken as those isotopes, over all directions, at a g of 2 and in a much greater field. It isn't one line's width, and where one nucleus gives most of it, ESR may see separate lines. In, Ga and Zn count as bonded to O within 2.65, 2.35 and 2.5 Å, and to H within 2.45, 2.2 and 2.25, and H to O within 1.3.", "film's_making": "The film is modelled by 7 cubic, periodic and stoichiometric cells of 153 atoms, with no surface and no hydrogen of their own. A learned potential cooled each from a melt, at 30 K/ps from 1,900 to 700 K, at no pressure. Most compositions were cooled more slowly, but those like this one then tend to crystallise. 3 more of this film's cells were dropped for beginning to crystallise. r²SCAN relaxed the cells to zero pressure, though a cube keeps a shear stress of about 1 GPa, and aged them: it put a vacancy (neutral, and +2) or a proton at each O, or a hydride beside each metal atom, relaxed, undid that and relaxed again, and kept any form that was over 0.04 eV lower with no O–O or metal–metal bond. A wider search can still find lower ones. A sputtered or ALD film isn't made so, and its structure may differ.", "known_errors": "Such a form is almost never the stable one, and many sites have none. Of about 2,100, 99% lay over the mean of the two neighbouring charges in HSE06, and a neutral H atom by 1.7 to 3.2 eV. In eight small radicals in r²SCAN, each element's largest principal values were on average within 3% of those of PySCF with all electrons. In another, whose spin lies in a p orbital of O, r²SCAN's isotropic part there was 50% too large, and HSE06's 4%. At a Zn with spin in its d shell, the core's term that is left out can exceed the isotropic coupling. In six defects' cells in r²SCAN, four k-points moved the largest isotropic coupling by at most 3%, though in three the gap closed, so a larger cell, which wasn't tried, might not hold the electron so. LAK's and HSE06's values are at r²SCAN's structure, and would differ at their own. No second code has repeated a film.", "lab_check": "Against the largest principal values at ten nuclei, of interstitial Zn in ZnSe, H in CaF₂, muonium in MgO and the radicals ZnH, GaO and InO, HSE06's median miss was 5%, with eight within 30%, which passes our bars of 15% and three quarters. r²SCAN's was 5%, and LAK's 6%. But the only Ga and In among them, in GaO and InO, were 46 and 68% too small in HSE06, 30 and 44% in r²SCAN, and 10 and 12% in LAK. We found no measured coupling of a vacancy, or in a film.", "series": "Hyperfine couplings: single H atoms in oxygen vacancies in amorphous In–Zn oxide (In:Zn = 1:3)", "cell": {"name": "cell 1, site 89", "atoms_with_no_defect": "In18 Zn54 O81", "side_Å": 12.35, "film's_density_g/cm³": 6.03}, "charge": "0", "hydrogen_is": "H on metal", "metals_about_the_vacant_site_in_the_perfect_film": "InZn3", "atoms_within_4_Å_of_the_defect_or_described_below,_by_their_numbers_in_this_cell,_xyz_in_Å": "the vacant site: 0.12 -1.58 0.49; H 152: 0.00 0.00 0.00; Zn 67: -1.55 -0.43 -0.03; Zn 63: 1.25 -0.49 0.97; In 9: 0.13 -2.62 -1.32; Zn 52: 1.06 -2.90 1.88; Zn 30: -1.16 2.03 -0.39; Zn 39: 1.58 0.86 -1.80; O 91: 2.50 0.53 -0.08; O 120: -0.80 1.87 1.67; O 78: 0.81 -0.86 -2.41; O 125: -2.13 -1.96 -1.06; O 144: -2.27 0.77 -1.45; O 98: 0.42 2.37 -1.45; O 73: -2.29 -0.82 1.72; O 139: 2.27 -3.05 -1.09; O 105: 0.05 -2.42 3.48; Zn 58: -1.80 -2.39 2.82; O 142: 1.66 0.04 2.79; O 95: 0.31 -4.62 1.58; Zn 49: 0.82 1.85 2.76; O 147: -1.02 -4.49 -1.05; O 107: 2.89 -2.81 2.29; Zn 50: -1.57 -4.79 0.77; Zn 32: -2.03 0.80 2.91; Zn 53: 3.49 -3.37 0.50; O 115: -2.92 -3.65 1.69; Zn 64: 2.77 -1.61 -2.37; Zn 24: -0.12 -0.18 -3.99", "about_this_form": ["In r²SCAN this form's highest filled level lies over the conduction edge or within 0.3 eV of it, so in a larger cell the band may take its electrons."], "electrons": "one more than O²⁻, OH⁻, H⁻ and H₂ need", "spin's_spread": {"r²SCAN": 0.094, "LAK": 0.088, "HSE06": 0.08}, "atom_with_the_most_spin_in_its_sphere": {"r²SCAN": "Zn 52", "LAK": "Zn 52", "HSE06": "Zn 52"}, "nuclei,_which_are_any_H_and_the_atoms_with_the_most_spin_or_contact_density": [{"nucleus": "¹H of atom 152", "neighbours_(and_how_many_O_each_metal_has)": "Zn at 1.61 Å (3 O), Zn at 1.66 Å (2 O); nearest O at 2.56 and 2.63 Å", "spin_in_s,_p_and_d": {"r²SCAN": "0.041 0.001 0.000", "LAK": "0.039 0.001 0.000", "HSE06": "0.039 0.001 0.000"}, "isotropic_coupling_MHz": {"r²SCAN": 163, "LAK": 155, "HSE06": 151}, "principal_values_MHz": {"r²SCAN": [161, 163, 167], "LAK": [152, 154, 158], "HSE06": [148, 150, 155]}}, {"nucleus": "⁶⁷Zn of atom 52", "neighbours": "O at 1.88, 1.90 and 1.96 Å; nearest metal Zn at 2.58 Å", "from_the_defect_Å": 2.14, "in_the_perfect_film": "O at 1.88, 1.94, 1.96 and 2.02 Å; nearest metal Zn at 2.86 Å", "moved_from_there_Å": 0.15, "spin_in_s,_p_and_d": {"r²SCAN": "0.031 0.047 0.012", "LAK": "0.034 0.052 0.008", "HSE06": "0.034 0.049 0.010"}, "isotropic_coupling_MHz": {"r²SCAN": 140, "LAK": 145, "HSE06": 147}, "principal_values_MHz": {"r²SCAN": [129, 132, 159], "LAK": [133, 136, 166], "HSE06": [135, 138, 166]}}, {"nucleus": "⁶⁷Zn of atom 63", "neighbours": "O at 1.93 and 1.93 Å; H at 1.66 Å; nearest metal Zn at 2.58 Å", "from_the_defect_Å": 1.64, "in_the_perfect_film": "O at 1.90, 1.93, 1.96 and 2.20 Å; nearest metal Zn at 2.64 Å", "moved_from_there_Å": 0.54, "spin_in_s,_p_and_d": {"r²SCAN": "0.023 0.041 0.013", "LAK": "0.025 0.046 0.010", "HSE06": "0.026 0.045 0.010"}, "isotropic_coupling_MHz": {"r²SCAN": 102, "LAK": 110, "HSE06": 112}, "principal_values_MHz": {"r²SCAN": [92, 96, 119], "LAK": [99, 102, 128], "HSE06": [102, 105, 129]}}, {"nucleus": "¹⁷O of atom 139", "neighbours_(and_how_many_O_each_metal_has)": "Zn at 2.00 Å (4 O), Zn at 2.02 Å (4 O), In at 2.20 Å (5 O), Zn at 2.20 Å (5 O)", "from_the_defect_Å": 3.04, "in_the_perfect_film": "Zn at 2.00 Å (4 O), Zn at 2.02 Å (4 O), Zn at 2.13 Å (4 O), In at 2.16 Å (5 O)", "moved_from_there_Å": 0.06, "spin_in_s,_p_and_d": {"r²SCAN": "0.006 0.059 0.000", "LAK": "0.006 0.063 0.000", "HSE06": "0.007 0.059 0.000"}, "isotropic_coupling_MHz": {"r²SCAN": -51.0, "LAK": -51.8, "HSE06": -54.6}, "principal_values_MHz": {"r²SCAN": [-39.5, -39.8, -73.8], "LAK": [-40.4, -40.8, -74.4], "HSE06": [-42.3, -42.9, -78.7]}}, {"nucleus": "¹¹⁵In of atom 9", "neighbours": "O at 2.10, 2.19, 2.20, 2.21 and 2.37 Å; nearest metal Zn at 3.02 Å", "from_the_defect_Å": 2.1, "in_the_perfect_film": "O at 2.10, 2.11, 2.16, 2.19 and 2.20 Å; nearest metal Zn at 2.95 Å", "moved_from_there_Å": 0.08, "spin_in_s,_p_and_d": {"r²SCAN": "0.029 0.021 0.005", "LAK": "0.027 0.022 0.006", "HSE06": "0.033 0.022 0.006"}, "isotropic_coupling_MHz": {"r²SCAN": 898, "LAK": 748, "HSE06": 937}, "principal_values_MHz": {"r²SCAN": [871, 874, 951], "LAK": [718, 721, 805], "HSE06": [906, 909, 997]}}, {"nucleus": "¹⁷O of atom 107", "neighbours_(and_how_many_O_each_metal_has)": "Zn at 1.88 Å (3 O), Zn at 1.92 Å (4 O), Zn at 1.98 Å (4 O)", "from_the_defect_Å": 3.53, "in_the_perfect_film": "Zn at 1.88 Å (4 O), Zn at 1.91 Å (4 O), Zn at 1.96 Å (4 O)", "moved_from_there_Å": 0.08, "spin_in_s,_p_and_d": {"r²SCAN": "0.004 0.048 0.000", "LAK": "0.004 0.048 0.000", "HSE06": "0.004 0.047 0.000"}, "isotropic_coupling_MHz": {"r²SCAN": -30.5, "LAK": -32.1, "HSE06": -29.9}, "principal_values_MHz": {"r²SCAN": [-21.0, -21.2, -49.4], "LAK": [-23.2, -23.4, -49.8], "HSE06": [-20.3, -20.7, -48.6]}}, {"nucleus": "⁶⁷Zn of atom 67", "neighbours": "O at 1.93, 1.94 and 2.00 Å; H at 1.61 Å; nearest metal Zn at 2.51 Å", "from_the_defect_Å": 1.61, "in_the_perfect_film": "O at 1.94, 1.96, 1.98 and 2.03 Å; nearest metal Zn at 2.62 Å", "moved_from_there_Å": 0.14, "spin_in_s,_p_and_d": {"r²SCAN": "0.004 0.007 0.011", "LAK": "0.004 0.007 0.010", "HSE06": "0.004 0.007 0.009"}, "isotropic_coupling_MHz": {"r²SCAN": 20.0, "LAK": 19.5, "HSE06": 19.4}, "principal_values_MHz": {"r²SCAN": [16.2, 18.6, 25.0], "LAK": [16.0, 18.2, 24.4], "HSE06": [16.1, 18.1, 24.0]}}], "ESR_pattern's_standard_deviation_mT": {"whole": {"r²SCAN": 92.4, "LAK": 76.9, "HSE06": 96.3}, "without_the_nucleus_that_adds_most": {"r²SCAN": 4.8, "LAK": 3.3, "HSE06": 3.7}}, "run_times": ["r²SCAN single point with spin, and hyperfine couplings, in VASP (153 atoms): 1,124 s on 16 vCPUs (Intel Xeon).", "LAK single point with spin, and hyperfine couplings, in VASP (153 atoms): 2,067 s on 16 vCPUs (AMD EPYC).", "HSE06 single point with spin, and hyperfine couplings, in VASP (153 atoms): 2,011 s on 32 vCPUs (AMD EPYC)."]}